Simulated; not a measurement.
{"formula": "GeClF", "space_group": "P1", "property": "relaxed structure and formation energy", "method": {"name": "r²SCAN+rVV10", "program": "dft", "known_error": "On crystals of molecules or chains in our tests, it missed measured formation enthalpies by 0.07 eV per atom and volumes by 3% on average; but in 131 F-rich crystals, r²SCAN+rVV10, mostly without a U, made every volume smaller than the measured one, by 6% on average. Its competing phases and elements may have used any of our builds. Put on one zero, their energies agreed within 0.13 meV per atom in nine of ten, but about one magnetic run in fifty ended in another state."}, "notes": ["The hull is built from a list of measured and predicted phases of these elements, in the same method. Most of those were relaxed by a learned potential and then loosely by DFT, which in a few left the potential's cell as it was.", "A label such as Ge1 counts that element's sites, in the structure's order.", "The formation energy is relative to diamond Ge, Cl₂ molecules and F₂ molecules.", "The gap of a halide in r²SCAN+rVV10 is typically 25 to 35% too narrow, by our tests."], "caution": "Some of these results are doubtful; see the notes after them.", "structure": {"cell": {"a": 4.489, "b": 5.408, "c": 5.869, "alpha": 80.05, "beta": 87.55, "gamma": 66.63}, "sites": [["Ge", "1a", 0, 0, 0], ["Ge", "1a", 0.4469, 0.253, 0.5125], ["Cl", "1a", 0.2869, 0.5602, -0.0482], ["Cl", "1a", 0.6979, 0.8428, 0.3338], ["F", "1a", 0.1023, 0.1573, 0.5894], ["F", "1a", 0.6467, 0.0129, 0.8075]], "relaxed_in": "r²SCAN+rVV10", "before_relaxation": {"source": "a calculated one from the Alexandria database", "space_group": "P1", "cell": {"a": 4.96, "b": 5.541, "c": 6.272, "alpha": 74.86, "beta": 84.39, "gamma": 67.25}, "sites": [["Ge", "1a", 0, 0, 0], ["Ge", "1a", 0.4672, 0.2309, 0.541], ["Cl", "1a", 0.2495, 0.5514, 0.019], ["Cl", "1a", 0.6713, 0.8567, 0.3869], ["F", "1a", 0.1411, 0.1302, 0.6606], ["F", "1a", 0.6686, 0.011, 0.8377]]}}, "values": {"formation_energy_eV_per_atom": -1.559, "energy_above_hull_meV_per_atom": 33, "cohesive_energy_eV_per_atom": 3.65, "band_gap_eV": 4.46, "gap_is_direct": false, "least_direct_gap_eV": 4.5, "density_g_per_cm3": 3.28, "volume_Å3_per_atom": 21.46, "magnetic_order": "none", "dimensions_of_bonding": 1, "is_polar": true, "nearest_neighbours_Å": {"Ge–F": 1.83, "Ge–Cl": 2.27}, "neighbours": {"Ge1": "2 F at 1.96 and 2.50 Å and 2 Cl at 2.27 and 2.55 Å [GeF₂Cl₂, all to one side, with angles of 72 to 157°]", "Ge2": "2 F at 1.83 and 1.98 Å (85° apart) and 1 Cl at 2.45 Å [GeF₂Cl trigonal pyramid]", "Cl1": "1 Ge at 2.27 Å", "Cl2": "2 Ge at 2.45 and 2.55 Å (102° apart)", "F1": "2 Ge at 1.83 and 2.50 Å (122° apart)", "F2": "2 Ge at 1.96 and 1.98 Å (130° apart)"}, "shortest_distances_of_other_pairs_Å": {"Ge–Ge": 3.58}, "lowest_mixture_of_other_formulas": [{"formula": "Ge3F8", "space_group": "P2_1/c", "share_of_atoms": 0.458, "formation_energy_eV_per_atom": -2.425, "structure_is_from": "the Materials Project"}, {"formula": "GeCl4", "space_group": "P2_1/c", "share_of_atoms": 0.417, "formation_energy_eV_per_atom": -1.155, "structure_is_from": "the Materials Project"}, {"formula": "Ge", "share_of_atoms": 0.125}], "energy_above_that_mixture_meV_per_atom": 33}, "notes_on_the_results": {"notes": ["DFT reaches this structure both by itself and after a learned potential has taken the relaxation's first steps. No distortion of lower symmetry was looked for, except any that an order of spins or orbitals brings, so the crystal may be unstable against one.", "The crystal's relaxation moved far from the starting structure.", "Through its 2 Cl and 2 F, Ge1 shares corners with 3 Ge (Ge–F/Cl–Ge 102 to 130°). Through its 1 Cl and 2 F, Ge2 shares corners with 3 Ge (Ge–F/Cl–Ge 102 to 130°).", "The strongest bonds, judged by their lengths, form chains, and the shortest contact between those is Ge–F at 2.50 Å.", "Another structure of this formula, one built by analogy with a form of SnClF, in space group Pnma, lies 5 meV per atom above the crystal, which counts as a tie, and its volume is about 5% smaller.", "No moments survive from a start with parallel spins.", "The band gap is indirect, from a point near k = (0.15, 0.45, 0.43) to a point near k = (0.02, 0.39, −0.36). The least direct gap lies at a point near k = (0.43, 0.33, 0.55). Here k is in the reciprocal axes of the conventional cell."]}, "run_times": {"relaxation_and_ground_state": ["The learned potential PET-MAD, first guess at the structure, which DFT may not use (6 atoms): 12 s on 4 vCPUs (Intel Xeon).", "r²SCAN+rVV10 single point, 2 runs (6 atoms, spin-polarised): 28 s (72 k-points) and 28 s (60 k-points) on 4 vCPUs (Intel Xeon).", "r²SCAN+rVV10 relaxation, 2 runs (6 atoms): 6 s (336 k-points, 2 steps) and 15 s (72 k-points, 12 steps) on 16 vCPUs.", "r²SCAN+rVV10 relaxation, 2 runs (6 atoms): 20 s (48 k-points, 12 steps) and 30 s (60 k-points, 5 steps) on 4 vCPUs (Intel Xeon).", "r²SCAN+rVV10 single point with band energies (6 atoms, 80 k-points, bands at 246 k-points): 11 s on 16 vCPUs (Intel Xeon).", "r²SCAN+rVV10 single point with band energies, 2 runs (6 atoms, 80 k-points): 14 s (bands at 84 k-points) and 35 s (bands at 90 k-points) on 4 vCPUs (Intel Xeon).", "Together these used 20 vCPU-minutes."]}}